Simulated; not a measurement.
{"formula": "BaAg2SnSe2S2", "space_group": "C2", "property": "Mössbauer parameters", "of": {"nucleus": "119Sn"}, "method": {"name": "r²SCAN+rVV10", "program": "dft", "known_error": "In our tests its isomer shifts missed 27 measured ones by 0.12 mm/s on average, and its splittings were typically a quarter off, and too large for tin(II)."}, "notes": ["The parameters are for atoms at rest. Velocities are for the γ ray of 23.87 keV. The splitting has the sign of eQVzz, for the excited level's tabulated quadrupole moment Q of −132 mb (Stone, IAEA, INDC(NDS)-0833, 2021).", "The isomer shift is against CaSnO₃ or SnO₂, from the density at the nucleus by a straight line that is fitted to the measured shifts of 27 sites. How well it ranks similar crystals hasn't been tested.", "Spin–orbit coupling is left out, which can move the gradients at and beside Sn. In our tests it moved some heavy elements' by next to nothing, and Bi's in Bi₂Se₃ by over half.", "Where the asymmetry is near 1, the signs and Vzz's axis say little.", "The remaining notes are on the crystal's structure and ground state.", "r²SCAN+rVV10 puts Cu's and Ag's filled d levels too high, so such a compound's gap is typically 0.6 to 1.1 eV too narrow, and can close."], "values": {"sites": {"Sn": {"isomer_shift_mm_per_s": 1.47, "quadrupole_splitting_mm_per_s": 0.13, "Vzz_1e21_V_per_m2": -1.35, "asymmetry": 0.89, "Vzz_axis": "at 38° to its shortest bond (to S)"}}}, "structure": {"cell": {"a": 10.948, "b": 6.992, "c": 7.302, "beta": 131.35}, "sites": [["Ag", "4c", 0.1836, 0, 0.6673], ["Ba", "2a", 0, 0.9824, 0], ["Sn", "2b", 0, 0.5044, 0.5], ["Se", "4c", 0.17, 0.2899, 0.8713], ["S", "4c", 0.173, 0.6984, 0.4808]], "relaxed_in": "r²SCAN+rVV10", "starting_structure": "a calculated one from the Open Quantum Materials Database"}, "ground_state": {"method": "r²SCAN+rVV10", "program": "dft", "energy_above_hull_meV_per_atom": 5, "magnetic_order": "none"}, "notes_on_the_results": {"notes": ["By Löwdin's projections, Sn's valence shell holds 1.20 s and 2.03 p electrons, of which the p orbital along the axis of Vzz holds 0.67 electrons, and the two across it 0.68 each on average. These counts move charge from anions to cations, so they compare only between sites with like neighbours, and to about 0.03 electron. In our tests an imbalance of under 0.2 electron followed the gradient poorly. In a few test crystals an s electron was worth about +3.6 mm/s of shift, and a p electron −0.4."]}, "run_times": {"this_property": ["r²SCAN+rVV10 single point with electric field gradients (8 atoms, 192 k-points): 34 s on 4 vCPUs (AMD EPYC).", "r²SCAN+rVV10 single point (8 atoms, 192 k-points): 41 s on 4 vCPUs (AMD EPYC).", "Together these used 5.0 vCPU-minutes."]}}